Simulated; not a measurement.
{"material": "amorphous SiO₂/largely crystalline HfO₂ with an oxide layer of P, at 10.9×10¹⁴ cations/cm²", "family": "thinner and thicker dipole layers between amorphous silica and largely crystalline hafnia", "design": {"dopant": "P", "codopant": null, "share": 50, "cations": 12}, "added_cations_1e14_per_cm2": {"P": 10.88}, "method": "Learned potentials made this structure. NEP89 quenched the two films, and PET-MAD relaxed them, and then, with every mass set to 25 u, melted the middle of the stack at 5000 K, held it at 3200 K for 4.5 ps, cooled it to 1400 K in 9 ps and then to 100 K, and relaxed it. r²SCAN at 500 eV (PAW, Γ point, dipole correction) then relaxed it for up to 12 steps, towards 0.12 eV/Å. Atoms tagged 0 stayed where the potentials put them, and those tagged 2 moved as one body. The undoped stacks' and crystalline oxides' values were calculated beforehand in the DFT code, with the same PAW files. A threshold shift is the vacuum step of a blank, which is the same stack with a layer of HfO₂, less this stack's. In trials with P alone, at eight cations a cell, no chain of bonds joined the silica to the hafnia in 3 of 16 cells. The shift of such a cell is that of two separate faces with the oxide between them, and not of a bonded gate stack. The blank's layer has as many cations as this one. What HSE06 adds to the blank is taken from a blank with eight. No cell was tested for whether bonds still join the silica to the hafnia.", "check_against_measurements": "At this dose the method failed its check. With La, Al and Y, mean shifts from the blank were 0.37 V off, where predicting no shift gives 0.29, though the three came out in the measured order. From the stack with no layer, which wasn't the check's zero, they were 0.20 V off. The measured values were interpolated or scaled from other doses, and the other elements and quantities are unchecked at this one. No measured shift was compared for P.", "limits": "There is no silicon channel, gate metal or fixed charge, and the layer was put at the interface by hand. The potentials have no explicit long-range electrostatics. PET-MAD's energies favour large dipoles more than r²SCAN's do, so it probably exaggerates differences between layers. The slab's free faces can set its gap. The melt's height is fixed by an assumed volume for each oxide, which the added thickness mostly repeats.", "note": "This is one small glass. Its step scatters from glass to glass by 0.6 to 1.2 V, depending on the layer, so only the mean of many is a prediction. A state's shares are as the DFT code divides it among the atoms, and another division would give other shares.", "zero_of_the_shifts": "The blank only adds HfO₂ to HfO₂, which should shift nothing, yet its vacuum step lies 0.41 ± 0.05 V from that of the stack with no layer, for an unknown cause. So the zero of these shifts is unsure by about that much, and those from the blank were mostly more negative than the measured ones.", "threshold_shift_of_all_cells_V": {"mean": -1.039, "standard_error": 0.156, "cells": 119, "mean_from_the_stack_with_no_layer": -0.634}, "r2SCAN": {"vacuum_step_hafnia_less_silica_eV": 0.717, "slab_gap_eV": 2.862, "highest_filled_state_shares": {"O": 0.94, "Si": 0.0, "Hf": 0.02, "P": 0.04}, "lowest_empty_state_shares": {"O": 0.68, "Si": 0.3, "Hf": 0.0, "P": 0.01}, "threshold_shift_V": -2.577, "largest_force_left_eV_per_angstrom": 2.461, "dopants": {"P": {"effective_coordination_number": 3.84, "oxygen_bond_angstrom": 1.536, "share_of_its_oxygens_on_Si": 0.1, "share_of_its_oxygens_on_Hf": 0.67}}, "Si_O_Si_bridges": 46, "oxygens_on_one_Si": 4, "O_O_bonds": 0}, "structure_from_the_learned_potentials": {"cell_angstrom": [10.5, 10.5, 32.0], "elements": "O Si O O O O Si O O O Si O O Si O O Si Si Si O O Si O O O Si Si O Si O O O Si O O Si Si O O Si O Si O Si O O O O Si Si O O Si O O Si O O Si O O O O O O O Si O O O Si O O O Hf O O O O O Hf O O Hf O O Hf O O O Hf O O O Hf O O O Hf O Hf O O O O O O O O O O O Hf O O Hf Hf Hf O O Hf O O Hf Hf Hf Hf Hf Hf Hf O O O Hf Hf Hf O O O O O O Hf O P O O P O O P O P O O O O O O O O O O P P O P O O O O O P O O P O O O P O O O P P O", "tags": "010010001011001101110100101100110100100110001000000100100001011101101111112212221112112212212112212111222112122222112122222121222111111121111212111111111111111111111111111111111111111111", "positions_angstrom": [[7.891, 5.193, 6.26], [9.336, 1.851, 10.33], [6.822, 0.282, 7.989], [1.609, 0.13, 7.94], [1.929, 1.31, 10.181], [0.536, 1.276, 5.818], [8.693, 3.921, 6.924], [8.406, 7.182, 7.961], [4.53, 9.514, 12.94], [0.491, 7.145, 7.853], [8.871, 4.728, 10.016], [7.816, 1.738, 9.805], [2.058, 3.404, 5.31], [9.74, 7.282, 8.9], [9.75, 6.106, 10.026], [7.202, 8.972, 9.756], [4.563, 2.6, 8.198], [1.941, 7.598, 11.183], [2.56, 4.939, 11.562], [7.393, 5.208, 10.492], [5.439, 8.671, 7.693], [10.053, 9.44, 11.055], [3.94, 5.146, 5.171], [1.858, 6.798, 5.58], [3.25, 5.182, 10.105], [4.308, 0.776, 5.87], [6.217, 6.208, 10.931], [0.989, 8.841, 11.552], [6.03, 9.64, 8.843], [7.02, 7.79, 5.787], [6.605, 10.299, 11.92], [4.1, 1.248, 11.831], [7.302, 1.797, 8.256], [9.918, 8.759, 9.572], [4.41, 7.724, 5.425], [0.564, 7.515, 6.257], [7.332, 8.937, 11.382], [9.622, 7.086, 5.629], [4.414, 2.258, 5.121], [3.118, 2.131, 10.89], [9.851, 0.568, 11.206], [1.221, 1.483, 8.742], [6.127, 2.892, 8.296], [3.434, 6.524, 5.907], [4.786, 7.11, 13.895], [3.928, 3.719, 7.244], [5.436, 10.142, 5.512], [4.317, 1.161, 7.461], [8.194, 6.815, 6.38], [3.628, 3.622, 5.655], [8.135, 2.38, 6.972], [1.414, 6.093, 11.613], [0.884, 2.815, 6.239], [3.536, 6.479, 7.517], [10.147, 1.639, 8.958], [1.424, 10.497, 6.318], [8.848, 4.271, 8.484], [2.868, 0.084, 5.582], [5.616, 8.594, 6.076], [9.457, 3.426, 10.855], [0.703, 9.109, 5.999], [6.605, 7.537, 11.748], [2.371, 3.349, 11.663], [4.894, 10.04, 10.013], [10.112, 3.799, 6.15], [4.026, 2.672, 9.691], [3.658, 6.472, 9.148], [1.507, 2.741, 7.755], [5.214, 6.595, 9.707], [8.836, 8.839, 11.92], [5.011, 10.423, 11.63], [2.596, 7.606, 9.69], [4.579, 3.014, 19.23], [5.376, 6.84, 21.047], [10.114, 0.7, 25.35], [8.367, 10.084, 25.063], [7.856, 7.203, 21.094], [6.615, 9.762, 26.874], [8.366, 7.36, 24.871], [8.362, 2.11, 24.863], [0.146, 1.653, 19.426], [0.542, 4.203, 16.417], [10.047, 10.282, 18.945], [4.864, 8.614, 26.452], [9.927, 6.108, 23.248], [0.63, 6.228, 21.22], [1.363, 8.616, 26.455], [1.363, 4.837, 25.065], [2.892, 0.846, 23.183], [4.864, 10.085, 25.06], [8.363, 3.361, 26.449], [6.678, 1.101, 23.161], [8.365, 4.835, 25.063], [6.763, 7.122, 18.373], [4.977, 7.887, 22.766], [3.115, 2.069, 26.819], [3.119, 7.32, 26.828], [4.86, 9.317, 21.18], [6.614, 5.949, 25.354], [4.996, 4.451, 21.906], [6.928, 5.379, 21.462], [1.51, 9.003, 21.019], [4.862, 4.837, 25.064], [6.611, 7.321, 26.822], [6.613, 2.069, 26.817], [10.043, 8.793, 22.921], [2.895, 4.832, 20.669], [4.86, 7.361, 24.868], [0.5, 3.969, 22.39], [4.862, 2.11, 24.863], [10.11, 2.068, 26.822], [1.363, 10.086, 25.062], [3.114, 0.7, 25.348], [1.361, 7.363, 24.873], [1.496, 1.362, 20.897], [8.265, 7.942, 22.891], [8.365, 8.613, 26.454], [6.178, 8.386, 19.921], [3.113, 9.762, 26.875], [1.36, 2.113, 24.865], [4.862, 3.361, 26.449], [10.116, 9.76, 26.878], [10.111, 7.318, 26.831], [1.352, 2.136, 22.745], [10.113, 5.951, 25.357], [1.2, 7.843, 22.509], [1.362, 3.364, 26.451], [6.616, 0.698, 25.347], [3.113, 5.952, 25.356], [8.327, 2.092, 22.499], [8.369, 9.115, 17.406], [3.216, 5.989, 22.951], [3.094, 8.641, 22.94], [8.093, 1.651, 16.247], [3.018, 10.192, 21.371], [5.301, 2.55, 22.833], [6.613, 4.51, 26.877], [6.646, 6.318, 23.272], [7.07, 3.643, 22.856], [10.08, 1.277, 23.224], [6.623, 8.954, 23.084], [10.113, 4.509, 26.879], [3.248, 4.432, 18.669], [3.112, 4.51, 26.879], [6.13, 5.771, 18.356], [6.367, 5.154, 16.879], [9.165, 0.049, 15.516], [8.035, 9.507, 15.8], [5.579, 5.334, 12.212], [3.107, 3.471, 22.85], [4.743, 5.62, 13.469], [8.937, 4.765, 21.379], [5.303, 1.94, 20.025], [9.296, 2.878, 15.14], [3.139, 10.49, 19.3], [4.059, 0.485, 16.972], [6.698, 4.858, 19.417], [7.901, 8.277, 15.03], [1.294, 2.173, 15.116], [9.296, 2.024, 20.723], [2.708, 8.492, 14.469], [6.856, 0.023, 15.885], [7.795, 9.617, 19.799], [10.249, 5.239, 21.975], [0.172, 2.718, 15.866], [6.549, 2.381, 20.762], [8.567, 10.123, 18.589], [1.689, 5.596, 18.059], [6.352, 2.892, 15.885], [5.527, 0.744, 19.094], [3.31, 7.701, 12.064], [4.969, 9.012, 18.407], [0.551, 4.556, 17.969], [9.726, 4.751, 18.554], [4.373, 1.566, 21.227], [5.49, 4.09, 16.104], [10.145, 2.004, 17.191], [5.326, 4.783, 14.612], [1.357, 3.32, 18.681], [3.71, 8.313, 13.449], [3.337, 5.178, 13.063], [4.602, 5.883, 18.479], [8.041, 1.008, 18.174], [3.481, 4.757, 22.061], [4.278, 10.388, 18.28], [4.125, 3.97, 16.694]]}, "structure_after_r2SCAN": {"cell_angstrom": [10.5, 10.5, 32.0], "elements": "O Si O O O O Si O O O Si O O Si O O Si Si Si O O Si O O O Si Si O Si O O O Si O O Si Si O O Si O Si O Si O O O O Si Si O O Si O O Si O O Si O O O O O O O Si O O O Si O O O Hf O O O O O Hf O O Hf O O Hf O O O Hf O O O Hf O O O Hf O Hf O O O O O O O O O O O Hf O O Hf Hf Hf O O Hf O O Hf Hf Hf Hf Hf Hf Hf O O O Hf Hf Hf O O O O O O Hf O P O O P O O P O P O O O O O O O O O O P P O P O O O O O P O O P O O O P O O O P P O", "tags": "010010001011001101110100101100110100100110001000000100100001011101101111112212221112112212212112212111222112122222112122222121222111111121111212111111111111111111111111111111111111111111", "positions_angstrom": [[7.891, 5.193, 6.26], [9.332, 1.876, 10.339], [6.822, 0.282, 7.989], [1.609, 0.13, 7.94], [1.94, 1.284, 10.167], [0.536, 1.276, 5.818], [8.693, 3.921, 6.924], [8.406, 7.182, 7.961], [4.535, 9.497, 12.868], [0.491, 7.145, 7.853], [8.86, 4.739, 10.014], [7.819, 1.754, 9.796], [2.058, 3.404, 5.31], [9.74, 7.282, 8.9], [9.736, 6.114, 10.017], [7.193, 8.976, 9.764], [4.563, 2.6, 8.198], [1.908, 7.638, 11.167], [2.464, 4.955, 11.481], [7.371, 5.233, 10.42], [5.439, 8.671, 7.693], [10.031, 9.458, 11.038], [3.94, 5.146, 5.171], [1.858, 6.798, 5.58], [3.211, 5.219, 10.05], [4.308, 0.776, 5.87], [6.206, 6.254, 10.821], [0.969, 8.885, 11.531], [6.03, 9.64, 8.843], [7.02, 7.79, 5.787], [6.604, 10.329, 11.901], [4.102, 1.275, 11.818], [7.302, 1.797, 8.256], [9.906, 8.765, 9.555], [4.41, 7.724, 5.425], [0.564, 7.515, 6.257], [7.319, 8.946, 11.405], [9.622, 7.086, 5.629], [4.414, 2.258, 5.121], [3.102, 2.138, 10.88], [9.825, 0.576, 11.188], [1.221, 1.483, 8.742], [6.127, 2.892, 8.296], [3.434, 6.524, 5.907], [4.788, 7.073, 13.782], [3.928, 3.719, 7.244], [5.436, 10.142, 5.512], [4.317, 1.161, 7.461], [8.194, 6.815, 6.38], [3.628, 3.622, 5.655], [8.135, 2.38, 6.972], [1.346, 6.132, 11.514], [0.884, 2.815, 6.239], [3.536, 6.479, 7.517], [10.151, 1.666, 8.965], [1.424, 10.497, 6.318], [8.848, 4.271, 8.484], [2.868, 0.084, 5.582], [5.616, 8.594, 6.076], [9.442, 3.448, 10.853], [0.703, 9.109, 5.999], [6.598, 7.528, 11.717], [2.314, 3.368, 11.568], [4.893, 10.064, 9.994], [10.112, 3.799, 6.15], [4.014, 2.68, 9.68], [3.639, 6.515, 9.136], [1.507, 2.741, 7.755], [5.21, 6.664, 9.61], [8.831, 8.832, 11.904], [5.01, 10.451, 11.612], [2.616, 7.674, 9.694], [4.232, 3.642, 18.668], [4.94, 7.487, 20.446], [9.646, 1.366, 24.745], [7.899, 10.749, 24.458], [7.443, 7.762, 20.508], [6.147, 10.427, 26.27], [7.897, 8.026, 24.266], [7.894, 2.776, 24.259], [-0.364, 2.288, 18.822], [0.114, 4.545, 15.67], [9.811, 10.785, 18.496], [4.396, 9.28, 25.847], [9.455, 6.747, 22.634], [0.116, 6.831, 20.576], [0.895, 9.282, 25.851], [0.895, 5.503, 24.461], [2.431, 1.496, 22.558], [4.395, 10.75, 24.456], [7.895, 4.027, 25.845], [6.2, 1.755, 22.576], [7.896, 5.501, 24.459], [6.337, 7.748, 17.798], [4.521, 8.543, 22.167], [2.647, 2.735, 26.214], [2.65, 7.986, 26.223], [4.384, 9.944, 20.554], [6.146, 6.615, 24.75], [4.501, 5.09, 21.285], [6.457, 5.991, 20.928], [1.102, 9.575, 20.369], [4.394, 5.502, 24.459], [6.142, 7.987, 26.218], [6.145, 2.735, 26.212], [9.621, 9.42, 22.286], [2.385, 5.39, 20.06], [4.392, 8.027, 24.263], [0.074, 4.617, 21.814], [4.394, 2.776, 24.259], [9.642, 2.734, 26.218], [0.895, 10.751, 24.458], [2.645, 1.366, 24.744], [0.892, 8.029, 24.268], [1.029, 2.006, 20.27], [7.846, 8.568, 22.276], [7.897, 9.279, 25.849], [5.757, 9.035, 19.377], [2.644, 10.428, 26.271], [0.892, 2.778, 24.261], [4.394, 4.027, 25.844], [9.647, 10.426, 26.274], [9.643, 7.984, 26.227], [0.865, 2.752, 22.131], [9.645, 6.617, 24.752], [0.768, 8.451, 21.88], [0.894, 4.029, 25.847], [6.148, 1.364, 24.743], [2.644, 6.617, 24.751], [7.848, 2.771, 21.917], [8.185, 9.609, 16.886], [2.71, 6.626, 22.302], [2.633, 9.294, 22.339], [7.795, 2.022, 15.707], [2.547, 10.832, 20.737], [4.799, 3.18, 22.25], [6.145, 5.175, 26.272], [6.165, 6.992, 22.68], [6.529, 4.299, 22.326], [9.602, 1.918, 22.643], [6.201, 9.599, 22.332], [9.645, 5.174, 26.275], [2.874, 4.991, 18.114], [2.644, 5.175, 26.274], [5.714, 6.395, 17.828], [6.006, 5.684, 16.398], [8.662, 0.375, 14.759], [7.598, 9.891, 15.33], [5.401, 5.358, 11.946], [2.638, 4.09, 22.258], [4.672, 5.622, 13.263], [8.46, 5.299, 20.86], [4.944, 2.545, 19.451], [8.739, 3.329, 14.421], [2.758, 11.133, 18.672], [3.709, 1.08, 16.35], [6.284, 5.495, 18.89], [7.312, 8.626, 14.653], [0.712, 2.765, 13.966], [8.857, 2.575, 20.193], [2.858, 8.546, 14.585], [6.47, 0.422, 15.585], [7.471, 10.147, 19.228], [9.781, 5.852, 21.384], [-0.3, 3.131, 14.945], [6.185, 2.994, 20.178], [8.358, 10.601, 18.091], [1.109, 5.905, 17.474], [6.085, 3.22, 16.048], [5.173, 1.364, 18.496], [3.203, 7.721, 12.128], [4.584, 9.624, 17.818], [0.283, 4.63, 17.247], [9.508, 4.247, 18.069], [3.97, 2.165, 20.608], [5.245, 4.423, 15.859], [9.888, 2.246, 16.207], [5.37, 4.687, 14.252], [1.3, 3.494, 17.761], [3.733, 8.329, 13.466], [3.237, 5.221, 12.96], [4.182, 6.483, 17.891], [7.936, 1.543, 17.666], [2.987, 5.368, 21.458], [3.906, 11.004, 17.673], [3.79, 4.463, 16.182]]}, "run_times": ["melt and quench of 2 cells with the learned potential PET-MAD, 64 runs (186 atoms): 3,452 to 8,199 s each on 4 vCPUs (AMD EPYC, Intel Xeon).", "r²SCAN relaxation, 126 runs (186 atoms): 158 to 898 s each on 16 vCPUs (AMD EPYC, Intel Xeon).", "HSE06 single point, 4 runs (186 atoms): 742 to 1,096 s each on 16 vCPUs (AMD EPYC)."]}